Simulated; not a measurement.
{"formula": "HfMn6Si6", "space_group": "P6/mmm", "property": "magnetocrystalline anisotropy and orbital moments", "method": {"name": "r²SCAN with spin–orbit coupling, in the projected form, by second variation, summed by tetrahedra, without the spins' canting", "program": "dft", "known_error": "On 20 ferromagnetic metals in our tests, given their measured structures and orders, it had the measured easy direction for 16 and the anisotropy constant within a factor of two for 10, but another order can reverse its sign. r²SCAN has no unique form for spins that can tilt. On 60 random magnets with small cells, in the DFT code but with smearing, older PAW data and coarser k-meshes, the spin–orbit part in its multicollinear form, which we trust less, differed from the projected form's by a median of 21%, and had the other sign for 6."}, "notes": ["With so heavy an element, second variation can be a third off a self-consistent result.", "The anisotropy is for 0 K, and includes the dipolar energy. We haven't tested the orbital moments against measurements.", "An element's sites are numbered as they come in the structure.", "The remaining notes are on the crystal's structure and ground state.", "r²SCAN can give a metal moments that are too large, or that the real one lacks, and can choose the wrong order."], "values": {"anisotropy_constant_MJ_per_m3": 0.046, "anisotropy_energy_meV_per_magnetic_atom": 0.008, "easy_axis": "c", "direction_is_clear_of_the_k_point_error": true, "orbital_moments_μB": {"spins along c": {"Mn": 0.025, "Si3": -0.001}, "spins along a": {"Mn": 0.019, "Si3": -0.002}}}, "structure": {"cell": {"a": 4.96, "c": 7.856}, "sites": [["Hf", "1a", 0, 0, 0], ["Mn", "6i", 0.5, 0, 0.2492], ["Si", "2c", "1/3", "2/3", 0], ["Si", "2d", "1/3", "2/3", 0.5], ["Si", "2e", 0, 0, 0.3453]], "relaxed_in": "r²SCAN", "starting_structure": "a calculated one, made by putting other elements into a structure from the Materials Project or the Crystallography Open Database and relaxing it with the learned potential PET-OMat"}, "ground_state": {"method": "r²SCAN", "program": "dft", "energy_above_hull_meV_per_atom": 3, "magnetic_order": "antiferromagnetic"}, "notes_on_the_results": {"notes": ["In the calculated order, spins are parallel out to 2.48 Å, and opposed in all of the Mn–Mn pairs at 3.92 Å and in none at 3.94 Å. The real crystal's pattern can be another.", "Spin–orbit coupling is added to the collinear state by second variation. In r²SCAN the spin moments within atomic spheres are Mn ±2.19, Si2 ±0.11, Si3 ±0.11 μB.", "The easy axis is c. Spins at right angles to it, along a, cost 0.0080 meV per magnetic atom more, so K = 0.046 MJ/m³, to within about 0.019 from the k-points and how they are summed.", "In meV per magnetic atom, the energy along a less that along c is made of +0.097 from spin–orbit coupling in second variation with smearing, +0.005 from removing the smearing and −0.094 from the dipolar fields between the atoms (without a sample's shape). Half the change in each element's spin–orbit energy is Hf −0.007, Mn +0.108, Si −0.004. That splits what two elements cause together equally between them, and would add up to the first part if second order were exact.", "Orbital moments are means over a site's atoms, projected on orthogonalised (Löwdin) atomic orbitals, in second variation, and positive where parallel to the atom's spin.", "The dipolar part is summed over the spin density of the run without spin–orbit coupling. It leaves out each atom's field on itself, taking an atom to be all the points that lie nearest to it. With touching spheres as the atoms, it would be −0.093 meV per magnetic atom, in place of −0.094.", "In its projected form, r²SCAN sees the spin density only along the direction that is being tested, so a tilt of the spins away from that direction has no exchange field. Symmetry lets the spins cant when they lie along some of these directions. The projected form leaves out the energy of that canting, which can exceed the whole anisotropy, and reverse its sign.", "The finest k-mesh has 1,536 points. The directions' energies are summed on it by tetrahedra, which have no smearing but converge more slowly with the k-mesh. The density, the spin and orbital moments and the elements' shares have a Gaussian smearing of 0.1 eV. The PAW data and the cutoff, of 528 eV, are the defaults of the DFT code."]}, "run_times": {"this_property": ["r²SCAN single point (26 atoms, 192 k-points, spin-polarised): 24 s on 8 vCPUs (Intel Xeon).", "NumPy and SciPy, dipolar sum over the spin density: 16 s on 8 vCPUs (Intel Xeon).", "r²SCAN single point with force-theorem magnetic anisotropy, continued from the converged state (26 atoms, 192 k-points, 1,536-point k-mesh for the non-self-consistent bands, spin-polarised): 5.2 min on 8 vCPUs (Intel Xeon).", "Together these used 47 vCPU-minutes."]}}